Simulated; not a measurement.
{"series": "Ni(EtCp)2* (EtCp is ethylcyclopentadienyl, C7H9), on the clean faces of conductors", "what_changes": "the face", "about": "These values are gathered from the members' own records, and the series may have further members that aren't given here. A pair of members is compared in the methods that have both. The methods disagree on it if two put it in opposite orders, each by more than any stated margin, and it's otherwise too close to tell if one is within that margin. Signs are counted likewise. A percentage is null where the mean size is within the margin. Agreement between methods doesn't show that they're right.", "quantities": [{"quantity": "the energy of Ni(EtCp)2(g) → Ni(EtCp)2*, in eV", "methods_and_checks": ["Plane-wave PAW DFT. rev-vdW-DF2 made the structures and vibrations, from starts that learned potentials proposed, and r²SCAN+rVV10, optB88-vdW and RPBE are single points on those structures. optB88-vdW is close kin to rev-vdW-DF2, so their agreement shows little, and RPBE has no dispersion, so it binds large fragments too weakly. A star marks what is adsorbed. Each fragment is alone in its cell on a clean face, where a film that grows is crowded and rough. Energies are electronic, with no zero-point energy unless they say so. Against 9 binding energies of H, O and small molecules on Ru, Rh and Ir, derived from measurements, the mean absolute error was 0.33 eV (29% of the mean size) in rev-vdW-DF2, 0.49 (43%) in r²SCAN+rVV10, 0.33 (29%) in optB88-vdW and 0.29 (25%) in RPBE. In rev-vdW-DF2, all of them were too strong. RPBE's error is mostly that of NH₃ and two alkanes, which it binds too weakly or not at all. In rev-vdW-DF2, 7 differences between them of over 0.2 eV (0.61 on average) were 25% off, and 100% had the right sign. So rev-vdW-DF2 missed our pass mark (0.2 eV and 25%, with differences under 50% off and 85% right in sign). Trends between faces are barely tested. No measured case had a halogen, a precursor or a large ligand, or was on Mo or a compound. In all 26 whole reactions that were checked against tabulated enthalpies (of metal halides, carbonyls and RuO₄), all four methods put the way from the gaseous precursor to the film too far uphill, by a mean 1.6 to 1.9 eV a molecule (47% to 57% of the mean size). Their spread doesn't show this error, and how it's shared among the steps is unknown."], "members": [{"member": "Ni(111)", "rev-vdW-DF2": -2.01, "r²SCAN+rVV10": -1.93, "optB88-vdW": -2.01, "RPBE": 0.13}, {"member": "NiAl(100)", "rev-vdW-DF2": -2.34, "r²SCAN+rVV10": -2.14, "optB88-vdW": -2.4, "RPBE": -0.67}, {"member": "NiAl(110)", "rev-vdW-DF2": -1.04, "r²SCAN+rVV10": -1.03, "optB88-vdW": -1.14, "RPBE": 0.18}, {"member": "NiSi(010)", "rev-vdW-DF2": -2.39, "r²SCAN+rVV10": -2.37, "optB88-vdW": -2.43, "RPBE": -0.72}, {"member": "NiSi(111)", "rev-vdW-DF2": -2.15, "r²SCAN+rVV10": -2.03, "optB88-vdW": -2.21, "RPBE": -0.59}, {"member": "NiSi₂(111)", "rev-vdW-DF2": -1.56, "r²SCAN+rVV10": -1.45, "optB88-vdW": -1.65, "RPBE": -0.11}, {"member": "Ni₂Al₃(10-11)", "rev-vdW-DF2": -2.09, "r²SCAN+rVV10": -1.79, "optB88-vdW": -2.19, "RPBE": -0.69}, {"member": "δ-Ni₂Si(100)", "rev-vdW-DF2": -2.1, "r²SCAN+rVV10": -2.01, "optB88-vdW": -2.1, "RPBE": -0.35}], "agreement": {"margin": 0.05, "all methods but RPBE": {"on_each_member's_sign": {"agree": 8, "disagree": 0}, "on_each_pair's_order": {"agree": 23, "disagree": 2, "too_close_to_tell": 3}}, "all methods": {"on_each_member's_sign": {"agree": 6, "disagree": 2}, "on_each_pair's_order": {"agree": 19, "disagree": 4, "too_close_to_tell": 5}}, "r²SCAN+rVV10 against rev-vdW-DF2": {"on_each_member's_sign": {"agree": 8, "disagree": 0}, "on_each_pair's_order": {"agree": 24, "disagree": 1, "too_close_to_tell": 3}, "mean_difference": 0.116, "mean_absolute_difference_as_percent_of_the_mean_size": 5.9, "mean_absolute_difference_in_changes_between_members_as_percent_of_their_mean_size": 22.3}, "optB88-vdW against rev-vdW-DF2": {"on_each_member's_sign": {"agree": 8, "disagree": 0}, "on_each_pair's_order": {"agree": 24, "disagree": 0, "too_close_to_tell": 4}, "mean_difference": -0.0562, "mean_absolute_difference_as_percent_of_the_mean_size": 2.9, "mean_absolute_difference_in_changes_between_members_as_percent_of_their_mean_size": 9.8}, "RPBE against rev-vdW-DF2": {"on_each_member's_sign": {"agree": 6, "disagree": 2}, "on_each_pair's_order": {"agree": 20, "disagree": 2, "too_close_to_tell": 6}, "mean_difference": 1.61, "mean_absolute_difference_as_percent_of_the_mean_size": 82.0, "mean_absolute_difference_in_changes_between_members_as_percent_of_their_mean_size": 65.0}}}]}